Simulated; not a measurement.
{"formula": "Mn3Sb5O9I3", "space_group": "P-1", "property": "altermagnetism and spin splitting", "method": {"name": "r²SCAN+U+rVV10 (U = 1.7 eV on Mn)", "program": "dft", "known_error": "Its classing of a given order agreed with a second analysis for all 137 antiferromagnets in our tests, so it is as sure as the calculated order and structure."}, "notes": ["The values leave out spin–orbit coupling.", "The remaining notes are on the crystal's structure and ground state.", "In our tests on oxides, the gap in r²SCAN with a U missed measured ones by 0.5 eV on average, and was about as often too wide as too narrow.", "r²SCAN+U+rVV10 can choose the wrong magnetic order, or give one to a crystal that really has none."], "values": {"is_altermagnet": false, "largest_spin_moment_within_a_sphere_μB": 4.15}, "structure": {"cell": {"a": 8.167, "b": 8.793, "c": 12.284, "alpha": 77.63, "beta": 84.8, "gamma": 69.67}, "sites": [["Mn", "2i", 0.0212, 0.4716, 0.1297], ["Mn", "2i", 0.2931, 0.5105, 0.6451], ["Mn", "2i", 0.3914, 0.4058, 0.9347], ["Sb", "2i", 0.1214, 0.3127, 0.4985], ["Sb", "2i", 0.1833, 0.7765, 0.98], ["Sb", "2i", 0.215, 0.1686, 0.7991], ["Sb", "2i", 0.2409, 0.6644, 0.2584], ["Sb", "2i", 0.4709, 0.2818, 0.2476], ["O", "2i", 0.0257, 0.7601, 0.135], ["O", "2i", 0.0808, 0.2668, 0.6593], ["O", "2i", 0.1387, 0.5328, 0.5132], ["O", "2i", 0.1465, 0.565, 0.9804], ["O", "2i", 0.2188, 0.4469, 0.2357], ["O", "2i", 0.2308, 0.3869, 0.8043], ["O", "2i", 0.351, 0.7021, 0.1056], ["O", "2i", 0.4371, 0.6476, 0.9045], ["O", "2i", 0.4926, 0.4758, 0.2954], ["I", "2i", 0.0932, 0.8378, 0.6813], ["I", "2i", 0.2846, 0.1302, 0.0807], ["I", "2i", 0.4821, 0.8055, 0.4251]], "relaxed_in": "r²SCAN+U+rVV10 (U = 1.7 eV on Mn)", "starting_structure": "a calculated one from the Materials Project"}, "ground_state": {"method": "r²SCAN+U+rVV10", "program": "dft", "energy_above_hull_meV_per_atom": 0, "magnetic_order": "antiferromagnetic"}, "notes_on_the_results": {"notes": ["In the calculated order, spins are opposed in all of the Mn1–Mn1 pairs at 3.15 Å and in none of the Mn1–Mn3 pairs at 3.28 Å. An element's sites are numbered as they come in the structure. The real crystal's pattern can be another.", "It isn't an altermagnet, since an inversion takes one spin's atoms to the other's, which makes the two spins' bands the same at every k-point. None of the orders that were searched is one."]}}